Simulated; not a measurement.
{"material": "amorphous As₂₈Ge₈Te₄₀Se₂₄", "nominal_atomic_percent": {"As": 28.0, "Ge": 8.0, "Se": 24.0, "Te": 40.0}, "how_its_cells_were_made": "A learned potential (a NEP) cooled 6 melts of about 100 atoms (starting temperature 1200 K) at 0.7 K/ps, under 0.3 GPa, and another, PET-MAD, annealed them. VASP, in r²SCAN+rVV10 without spin, then relaxed each glass's atoms and volume at 0 K. The melts were cooled under a load, which was chosen to bring six trial glasses near their measured densities. So fast a quench leaves more disorder than a real glass has, and the composition may really crystallise or unmix.", "cell": "Number 1 of 6. One cell's values scatter about the glass's.", "atoms_in_the_cell": {"As": 28, "Ge": 8, "Se": 24, "Te": 40}, "structure": {"method": "A learned potential's quench, last relaxed in r²SCAN+rVV10 by our DFT code.", "cubic_cell_side_angstrom": 14.73, "positions_angstrom": {"As": [[7.12, 12.36, 8.8], [14.06, 1.01, 1.03], [10.24, 7.52, 6.53], [7.85, 14.37, 13.93], [13.89, 7.19, 11.35], [8.45, 4.24, 7.95], [9.28, 5.93, 3.47], [11.49, 13.91, 4.44], [10.23, 9.76, 7.73], [13.59, 9.66, 11.53], [12.63, 4.08, 2.53], [1.33, 4.28, 3.69], [8.26, 6.4, 14.6], [4.5, 7.99, 7.29], [11.3, 6.53, 8.61], [0.61, 10.39, 13.16], [12.27, 11.3, 3.26], [0.28, 13.44, 1.55], [0.61, 8.31, 14.46], [6.13, 0.18, 0.94], [1.98, 1.16, 13.44], [6.13, 9.57, 11.47], [4.35, 9.8, 14.17], [5.74, 0.74, 6.13], [4.9, 12.79, 7.84], [2.05, 4.8, 8.34], [13.62, 7.42, 4.22], [14.66, 5.39, 1.98]], "Ge": [[10.1, 14.06, 8.19], [7.62, 10.88, 14.15], [6.46, 3.1, 13.69], [11.23, 1.17, 11.05], [4.84, 11.31, 5.77], [3.69, 2.91, 11.0], [7.75, 10.01, 8.06], [14.7, 2.02, 10.62]], "Se": [[12.56, 2.9, 10.11], [10.42, 11.74, 4.75], [8.33, 9.38, 12.44], [9.58, 5.28, 9.78], [14.53, 0.52, 12.46], [8.04, 4.75, 12.88], [9.59, 4.97, 1.32], [12.38, 13.78, 10.96], [3.38, 0.5, 11.64], [7.0, 1.23, 12.31], [9.35, 1.16, 9.57], [6.39, 12.62, 13.08], [4.95, 7.91, 12.75], [6.77, 2.5, 1.26], [0.73, 4.32, 0.02], [10.93, 8.65, 9.77], [12.57, 5.3, 4.7], [3.41, 7.65, 9.4], [9.32, 8.33, 2.97], [4.26, 3.84, 13.27], [1.32, 3.83, 11.31], [8.29, 13.26, 6.88], [6.2, 9.81, 0.98], [11.83, 0.04, 6.66]], "Te": [[3.86, 11.52, 9.87], [14.4, 11.04, 4.81], [0.83, 13.56, 4.11], [10.49, 12.29, 10.08], [10.48, 1.9, 13.54], [3.79, 5.5, 6.26], [7.0, 9.87, 5.57], [6.05, 3.89, 9.15], [2.8, 9.7, 6.14], [9.72, 11.59, 0.68], [13.72, 1.83, 3.5], [6.8, 7.97, 9.48], [0.91, 1.05, 8.38], [1.4, 12.7, 10.22], [13.44, 11.48, 14.61], [9.3, 2.47, 5.3], [2.74, 8.74, 1.2], [7.75, 6.5, 6.74], [2.44, 13.66, 0.08], [4.54, 12.42, 3.44], [3.41, 3.69, 2.21], [0.14, 3.44, 7.19], [13.08, 4.24, 13.74], [1.04, 7.21, 8.45], [1.61, 7.19, 12.33], [2.1, 6.69, 4.42], [13.13, 8.5, 6.48], [3.28, 1.5, 5.74], [11.83, 8.75, 2.4], [12.26, 6.89, 13.47], [11.24, 10.52, 13.14], [5.88, 5.99, 0.94], [14.48, 10.68, 9.25], [9.81, 0.89, 3.07], [5.81, 1.19, 8.73], [7.17, 13.69, 3.06], [6.65, 6.38, 3.56], [11.75, 14.65, 0.2], [3.35, 1.03, 3.02], [6.62, 2.97, 5.06]]}}, "density": {"method": "The volume that VASP's r²SCAN+rVV10 gave after the learned potential's quench.", "known_error": "It was about 4% under the measured density in 32 chalcogenide glasses and films.", "g_per_cm3": 5.03}, "thermal_conductivity": {"method": "Calculated by the harmonic theory of Allen and Feldman, in r²SCAN+rVV10 without spin, by our plane-wave PAW DFT code. That relaxed the cell's atoms again at its volume, to 0.003 eV/Å, and found its force constants by perturbation theory, at 300 eV and Γ. They were interpolated to 4×4×4 wavevectors, with the long-ranged forces of the Born charges. A mode's diffusivity sums its couplings to the others by the heat flux, and we gave that sum's delta function a Gaussian's standard deviation of 0.32 meV, which is four spacings of the lower half of the modes. The modes have Bose–Einstein statistics, and the structure is frozen at every temperature. Anharmonicity, the long free paths of sound waves, any electrons' heat and a film's interfaces are left out.", "known_error": "It usually reads low, and it failed its check on changes. For about 35 chalcogenide glasses and films at room temperature, it gave a median of about 0.75 of the measured value, and 0.6 to 1.15 for eight in ten. Most bulk selenides read about 0.7, as did Ge₂Sb₂Te₅, the best-measured film, while one laboratory's films and two Te-rich glasses mostly read high. It followed the changes among bulk Ge–Ga–Se glasses, but among like tellurides it did worse than assuming none. Other temperatures are unchecked, and many such glasses soften or crystallise below 600 K.", "at_300_k_w_per_m_k": 0.131, "along_x_y_and_z_at_300_k_w_per_m_k": [0.138, 0.135, 0.12], "by_temperature_w_per_m_k": {"100 K": 0.123, "150 K": 0.127, "200 K": 0.129, "250 K": 0.13, "300 K": 0.131, "400 K": 0.131, "500 K": 0.132, "600 K": 0.132}}, "dielectric_response": {"method": "Perturbation theory in r²SCAN+rVV10 by our DFT code, on one shifted k-point, with the ions' part from the harmonic modes at Γ. One soft mode can dominate that part in a cell.", "known_error": "These weren't checked against measurements, and defect levels in a quenched cell's gap can inflate them. In 99 chalcogenide cells the electronic constant was a median 6% above that of a method in VASP, and the static one 9%. In this cell, the program warned that the k-points may be too few for this response.", "electronic_dielectric_constant": 12.9, "static_dielectric_constant": 19.7, "mean_born_charges_e": {"As": 1.19, "Ge": 2.36, "Se": -1.35, "Te": -0.49}}, "run_times": ["r²SCAN+rVV10 relaxation, perturbation theory with a field and Allen–Feldman sums in our DFT code (100 atoms): 1,094 s on 16 vCPUs (AMD EPYC)."]}